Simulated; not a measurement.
{"formula": "Cs3CaHg2Cl9", "space_group": "P-3m1", "property": "refractive index and optical absorption", "method": {"name": "r²SCAN+rVV10 by independent particles, moved to HSE06's gap, without excitons, local fields, phonons or spin–orbit coupling", "program": "dft", "known_error": "In our tests on 54 crystals with direct gaps over 1.2 eV, it missed the refractive index measured below the gap by 3% on average, while Abbe numbers were about a quarter too high, and absorption near the edge was often only half the measured."}, "notes": ["If p, d or f levels of Hg form a band edge, spin–orbit coupling mixes them, which can brighten a weak or forbidden transition, though not one that parity forbids, and can shrink the spread between polarisations.", "The onsets share the error of HSE06's gap. In our tests on 150 semiconductors to which it gave 1 to 4 eV, HSE06 missed the measured gap by 0.3 eV on average, and was up to about 1 eV too narrow in ionic ones.", "The remaining notes are on the crystal's structure and ground state.", "The gap of a halide in r²SCAN+rVV10 is typically 25 to 35% too narrow, by our tests."], "caution": "Some of these results are doubtful; see the notes after them.", "values": {"refractive_index_at_long_wavelengths": 1.84, "electronic_permittivity": 3.4, "refractive_index_at_589_nm": 1.91, "refractive_index_at_589_nm_by_polarisation": {"across c": 1.93, "along c": 1.89}, "birefringence_at_long_wavelengths": 0.017, "birefringence_at_589_nm": 0.042, "abbe_number": null, "onset_of_direct_absorption_at_1_per_μm_eV": 2.69, "onset_above_band_gap_eV": 0.23, "onset_of_direct_absorption_at_10_per_μm_eV": 3.85, "direct_absorption_at_589_nm_per_μm": 0, "efficiency_of_an_ideal_solar_cell_0.5_μm_thick_by_direct_absorption_percent": 8.9}, "structure": {"cell": {"a": 7.51, "c": 9.2}, "sites": [["Cs", "1a", 0, 0, 0], ["Cs", "2d", "1/3", "2/3", 0.33], ["Ca", "1b", 0, 0, 0.5], ["Hg", "2d", "1/3", "2/3", 0.8353], ["Cl", "3e", 0.5, 0, 0], ["Cl", "6i", 0.168, 0.832, 0.6683]], "relaxed_in": "r²SCAN+rVV10", "starting_structure": "a calculated one from the Alexandria database"}, "ground_state": {"method": "r²SCAN+rVV10", "program": "dft", "energy_above_hull_meV_per_atom": 11, "magnetic_order": "none"}, "notes_on_the_results": {"notes": ["Every transition is moved up by 0.74 eV, which makes the least direct gap 2.50 eV, as in HSE06. The band gap in HSE06 is 2.46 eV, and without phonons nothing is absorbed between the two.", "The transition across r²SCAN+rVV10's least direct gap, at Γ, is weak: its Kane energy 2|p|²/m is 0.61 eV, as a mean over polarisations (0.91 across c and 0.00 along c). That is summed over the 2 transitions within about 0.03 eV of the lowest. The first transition at that point whose mean Kane energy is 1 eV or more lies 0.86 eV higher.", "Some polarisation reaches 1 per μm at 2.60 eV, and at 3.36 eV all of them do, a spread of 0.76 eV. By axis, it is first reached at 2.60 eV across c and 3.36 eV along c.", "Up to 10 eV, the mean ε₂, smoothed by 0.1 eV, has 5 peaks, of which the lowest in energy and the most prominent are 1.0 at 4.0 eV, 2.2 at 5.6 eV, 4.0 at 8.3 eV and 3.7 at 9.2 eV.", "The mean index rises by 0.0891 from 656 to 486 nm, for an Abbe number of 10.3, which doesn't count, since the crystal absorbs at or near those wavelengths.", "Sunlight (AM1.5G) offers 6.7 mA/cm² above the band gap of 2.46 eV, of which a film 500 nm thick on a mirror, with no reflection at its front, absorbs 4.5. With only the radiative loss of a perfect absorber with that gap, a film's efficiency would be 8.9%.", "Spin–orbit coupling, which is left out, narrows the least direct gap by 0.06 eV, and may move the onsets by as much."]}, "run_times": {"this_property": ["HSE06 single point with band energies (15 atoms, 18 k-points, bands at 2 k-points): 28 s on 16 vCPUs (Intel Xeon).", "r²SCAN+rVV10 single point with independent-particle optics (15 atoms, 36 k-points, 154 bands, k·p interpolation between the k-points): 58 s on 4 vCPUs (Intel Xeon).", "r²SCAN+rVV10 single point with independent-particle optics (15 atoms, 36 k-points, 1 k-point for the optics, 34 empty bands): 35 s on 4 vCPUs (Intel Xeon).", "Together these used 14 vCPU-minutes."]}}